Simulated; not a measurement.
{"formula": "Ca5Al2Si3O14", "space_group": "C2/c", "property": "Bader charges", "method": {"name": "r²SCAN, with Bader's analysis of the density", "program": "our DFT code", "known_error": "In our tests on over 100 crystals, our DFT code's and VASP's mean charges of an element differed by 0.01 e in the median, and by about 0.3 e at most, in perchlorates, where our DFT code's match a calculation with all the electrons."}, "notes": ["Sites are numbered by element in the order of the structure's list, and are given only where an element's atoms differ by 0.05 e or more.", "A Bader charge is not an oxidation state: in a salt it's usually smaller, and in an alloy it also counts how the atoms share the space.", "Our own script averages the atoms' charges, and gives any maximum of the density on a bond between two like atoms of a non-metal or metalloid to those atoms.", "The remaining notes are on the crystal's structure and ground state.", "The gap in r²SCAN is typically 20 to 30% too narrow, by our tests."], "structure": {"cell": {"a": 9.044, "b": 5.173, "c": 21.584, "beta": 97.98}, "sites": [["Ca", "4e", 0, 0.1865, 0.25], ["Ca", "8f", 0.096, 0.2501, 0.5403], ["Ca", "8f", 0.2057, 0.2555, 0.861], ["Al", "8f", 0.0518, 0.245, 0.4018], ["Si", "4c", 0.25, 0.25, 0], ["Si", "8f", 0.1428, 0.2622, 0.684], ["O", "8f", 0.0371, 0.0357, 0.6477], ["O", "8f", 0.0626, 0.4652, 0.1605], ["O", "8f", 0.1035, 0.2243, 0.0487], ["O", "8f", 0.135, 0.4726, 0.9485], ["O", "8f", 0.1632, 0.2053, 0.7569], ["O", "8f", 0.1721, 0.0145, 0.4536], ["O", "8f", 0.2, 0.2547, 0.3453]], "relaxed_in": "r²SCAN", "starting_structure": "a calculated one from the Materials Cloud three-dimensional crystals database, as copied in the data set Massive Atomic Diversity"}, "values": {"mean_charges_e": {"Ca": 1.6, "Al": 2.61, "Si": 3.32, "O": -1.66}, "charges_of_unlike_sites_e": {"Ca1": 1.65, "Ca2": 1.59, "Ca3": 1.6, "O1": -1.68, "O2": -1.68, "O3": -1.64, "O4": -1.64, "O5": -1.63, "O6": -1.64, "O7": -1.68}, "mean_basin_volumes_Å3": {"Ca": 11.1, "Al": 3.1, "Si": 2.6, "O": 12.9}}, "ground_state": {"method": "r²SCAN", "program": "our DFT code", "energy_above_hull_meV_per_atom": 57, "magnetic_order": "none"}, "run_times": {"this_property": ["Our DFT code, r²SCAN single point with Bader charges (48 atoms, 80 k-points): 33 s on 16 vCPUs (AMD EPYC)."]}}